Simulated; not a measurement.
{"material": "ZrCo2Si2", "structure_type": "ThCr2Si2 type", "space_group": "I4/mmm (139)", "method": "Plane-wave PAW DFT, on a perfect, fully ordered crystal. r²SCAN, PBEsol and RPBE each relaxed it at 0 K within its space group, and searched its primitive cell for a lower electronic or magnetic state. Each keeps its own lattice. The main method is r²SCAN, whose lattice and moments any further method takes, with no such search. Spin–orbit coupling is left out unless it's named. Each film or square line is a flawless single crystal at 295 K, with the bulk's bands, and with walls that are assumed to scatter every electron diffusely. Grain boundaries, liners, surface states and confinement are left out, so the narrowest widths only show that model's limit. It's solved in the relaxation-time approximation, in which each state takes the transport time of the nearest patch of the Fermi surface in the bulk's full Boltzmann solution for scattering by phonons. A mean is over 192 evenly spread orientations, as for long grains in series.", "lab_check": "This model passed its lab check on elemental metals' films. With diffuse faces the main method differed from 16 measured rises in resistivity of thin single-crystal films, of 6 elemental metals and nearly all from one laboratory, by 39% on average (12 too low), where our limit for passing is 50%, and gave about half of the one magnet's. It differed from 12 less certain values by a factor of 1.5 on average. An earlier study of this model missed a stricter limit on more films. Lines are unchecked. No compound has a firm check.", "conventional_cell_by_method": {"r²SCAN": {"a_A": 3.719, "c_A": 9.6016}, "PBEsol": {"a_A": 3.7042, "c_A": 9.5801}, "RPBE": {"a_A": 3.767, "c_A": 9.7318}}, "primitive_cell_in_r²SCAN": {"vectors_A": [[-1.8595, 1.8595, 4.8008], [1.8595, -1.8595, 4.8008], [1.8595, 1.8595, -4.8008]], "fractional_sites": [["Zr", 0.0, 0.0, 0.0], ["Co", 0.25, 0.75, 0.5], ["Co", 0.75, 0.25, 0.5], ["Si", 0.3772, 0.3772, 0.0], ["Si", 0.6228, 0.6228, 0.0]]}, "largest_difference_from_a_fuller_solution_on_the_Cartesian_axes_at_5_to_20_nm_percent": {"r²SCAN": 2.5, "PBEsol": 2.8, "RPBE": 2.8, "r²SCAN with spin–orbit coupling": 2.3}, "widths_nm": [2, 3, 4, 5, 7, 10, 15, 20, 30, 50], "mean_resistivity_uohm_cm": {"r²SCAN": {"bulk": 13.9, "film": [45.9, 36.3, 31.2, 28.0, 24.2, 21.1, 18.7, 17.4, 16.2, 15.2], "line": [84.6, 61.5, 49.8, 42.7, 34.5, 28.2, 23.3, 20.9, 18.4, 16.5]}, "PBEsol": {"bulk": 13.7, "film": [44.4, 35.2, 30.3, 27.2, 23.6, 20.7, 18.3, 17.1, 15.9, 15.0], "line": [81.3, 59.2, 48.0, 41.2, 33.4, 27.4, 22.7, 20.4, 18.0, 16.2]}, "RPBE": {"bulk": 15.4, "film": [47.6, 37.9, 32.8, 29.5, 25.7, 22.6, 20.2, 18.9, 17.7, 16.7], "line": [85.8, 62.8, 51.1, 44.0, 35.9, 29.6, 24.7, 22.3, 19.9, 18.0]}, "r²SCAN with spin–orbit coupling": {"bulk": 14.0, "film": [46.3, 36.7, 31.5, 28.3, 24.4, 21.4, 18.9, 17.6, 16.4, 15.4], "line": [85.4, 62.1, 50.3, 43.1, 34.8, 28.5, 23.6, 21.1, 18.6, 16.7]}}, "least_and_most_of_the_orientations_tried_in_r²SCAN_uohm_cm": {"film": {"5 nm": [13.8, 37.3], "10 nm": [10.8, 27.5], "20 nm": [9.14, 22.4]}, "line": {"5 nm": [20.6, 54.2], "10 nm": [14.1, 35.8], "20 nm": [10.7, 26.3]}}, "by_top_face_in_r²SCAN_uohm_cm": {"(001), with the current along [100]": {"film": {"5 nm": 35.6, "10 nm": 27.4, "20 nm": 22.4}, "line": {"5 nm": 52.5, "10 nm": 35.4, "20 nm": 26.1}}, "(001), with the current at right angles to [100]": {"film": {"5 nm": 35.6, "10 nm": 27.4, "20 nm": 22.4}, "line": {"5 nm": 52.5, "10 nm": 35.4, "20 nm": 26.1}}, "(100), with the current along [010]": {"film": {"5 nm": 31.6, "10 nm": 24.6, "20 nm": 20.7}, "line": {"5 nm": 52.5, "10 nm": 35.4, "20 nm": 26.1}}, "(100), with the current at right angles to [010]": {"film": {"5 nm": 13.8, "10 nm": 10.8, "20 nm": 9.14}, "line": {"5 nm": 20.7, "10 nm": 14.2, "20 nm": 10.7}}, "(110), with the current along [1-10]": {"film": {"5 nm": 28.8, "10 nm": 23.4, "20 nm": 20.2}, "line": {"5 nm": 50.6, "10 nm": 34.2, "20 nm": 25.5}}, "(110), with the current at right angles to [1-10]": {"film": {"5 nm": 14.0, "10 nm": 10.9, "20 nm": 9.2}, "line": {"5 nm": 20.6, "10 nm": 14.1, "20 nm": 10.7}}, "(101), with the current along [010]": {"film": {"5 nm": 33.7, "10 nm": 25.6, "20 nm": 21.2}, "line": {"5 nm": 52.6, "10 nm": 35.5, "20 nm": 26.2}}, "(101), with the current at right angles to [010]": {"film": {"5 nm": 17.0, "10 nm": 12.9, "20 nm": 10.8}, "line": {"5 nm": 24.9, "10 nm": 16.6, "20 nm": 12.6}}, "(111), with the current along [1-10]": {"film": {"5 nm": 30.1, "10 nm": 23.9, "20 nm": 20.5}, "line": {"5 nm": 51.0, "10 nm": 34.5, "20 nm": 25.7}}, "(111), with the current at right angles to [1-10]": {"film": {"5 nm": 15.6, "10 nm": 11.9, "20 nm": 10.0}, "line": {"5 nm": 23.4, "10 nm": 15.6, "20 nm": 11.7}}}, "mean_resistivity_of_a_10_nm_line": {"range_across_methods_as_percent_of_their_mean": 7.8, "over_copper's_in_the_same_functional": {"r²SCAN": 3.48, "PBEsol": 3.42, "RPBE": 3.41, "r²SCAN with spin–orbit coupling": 3.51}}, "mean_resistivity_of_a_5_nm_line": {"range_across_methods_as_percent_of_their_mean": 6.5, "over_copper's_in_the_same_functional": {"r²SCAN": 2.94, "PBEsol": 2.87, "RPBE": 2.85, "r²SCAN with spin–orbit coupling": 2.97}}, "run_times": ["r²SCAN relaxation of the crystal, with a search for lower electronic states, in the DFT code (5 atoms): 315 s on 32 vCPUs (AMD EPYC).", "PBEsol relaxation of the crystal, with a search for lower electronic states, in the DFT code (5 atoms): 166 s on 32 vCPUs (AMD EPYC).", "RPBE relaxation of the crystal, with a search for lower electronic states, in the DFT code (5 atoms): 142 s on 32 vCPUs (AMD EPYC).", "r²SCAN phonons and phonon-limited resistivity, in the DFT code (5 atoms): 1,208 s on 32 vCPUs (AMD EPYC).", "PBEsol phonons and phonon-limited resistivity, in the DFT code (5 atoms): 924 s on 32 vCPUs (AMD EPYC).", "RPBE phonons and phonon-limited resistivity, in the DFT code (5 atoms): 508 s on 32 vCPUs (AMD EPYC).", "r²SCAN with spin–orbit coupling phonons and phonon-limited resistivity, in the DFT code (5 atoms): 395 s on one H100."]}